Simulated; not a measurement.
{"formula": "V4As3", "space_group": "C2/m", "property": "pair of antisites", "of": {"defect": "As and V on each other's sites", "charge": 0}, "method": {"name": "r²SCAN supercell, relaxed in a fixed cell", "program": "dft", "known_error": "It wasn't checked against measurement; in our tests larger cells changed it by up to 0.52 eV, and may change it by more where the two atoms aren't neighbours or leave their sites."}, "notes": ["Two nearby atoms of unlike elements, from among As and V, were exchanged in an antiferromagnetic supercell of 84 atoms that repeats every 9.5 Å, and all atoms were relaxed in the fixed cell.", "An element's sites are numbered in the order in which the structure lists them.", "The remaining notes are on the crystal's structure and ground state.", "r²SCAN can give a metal moments that are too large, or that the real one lacks, and can choose the wrong order.", "r²SCAN's large moments on V made several metals' volumes over 5% too large in our tests."], "structure": {"cell": {"a": 13.839, "b": 3.375, "c": 9.47, "beta": 100.52}, "sites": [["V", "2a", 0, 0, 0], ["V", "2c", 0, 0, 0.5], ["V", "4i", 0.2217, 0, 0.1614], ["V", "4i", 0.3457, 0, 0.5575], ["V", "4i", 0.4374, 0, 0.2814], ["As", "4i", 0.0686, 0, 0.2652], ["As", "4i", 0.1834, 0, 0.6527], ["As", "4i", 0.3643, 0, 0.0187]], "relaxed_in": "r²SCAN", "starting_structure": "a measured one from the Crystallography Open Database"}, "values": {"energy_to_exchange_two_nearby_atoms_eV": 4.6}, "ground_state": {"method": "r²SCAN", "program": "dft", "energy_above_hull_meV_per_atom": 0, "magnetic_order": "antiferromagnetic"}, "notes_on_the_results": {"notes": ["The cheapest pair that stays exchanged is As2–V5 (2.53 Å), whose exchange takes 4.60 eV.", "The mean distance to the atoms that were nearest to each site goes from 2.59 to 2.71 Å with V on As2's site (7 V and 1 As, which end at 2.35 to 3.34 Å) and from 2.57 to 2.88 Å with As on V5's site (3 V and 4 As, which end at 2.35 to 3.58 Å). Those atoms are each site's nearest before the swap, and needn't be so afterwards. The distances that shorten by 0.4 Å or more, to under 3.6 Å, are 1 As–V from 2.99 to 2.48 Å, 1 As–V from 3.38 to 2.59 Å, 1 As–V from 3.11 to 2.59 Å, 1 As–V from 3.38 to 2.72 Å, 1 As–V from 3.77 to 2.73 Å, 1 V–V from 4.24 to 3.22 Å and 2 more, which may include new bonds. In all, 1 As and 1 V move by 1.0 to 1.2 Å.", "The exchanged atoms' moments: V +0.7 μB, against −1.4 on its own site. Each is counted in a sphere whose size follows the atom's shortest bond, so part of a change can come from that. It has a net moment of 2.41 μB.", "A learned potential (PET-OMat) gave DFT its first guesses, and found no other low minimum by pushing the atoms around this pair, leaving aside any in which it goes back. Also relaxed: As2–V4 (2.59 Å), 0.17 eV higher; As2–V2 (2.68 Å), 0.47 eV higher; As2–V3 (2.61 Å), 0.52 eV higher; As1–V2 (2.57 Å), 0.65 eV higher; As2–V4 (2.57 Å), 0.65 eV higher; As1–V4 (4.81 Å), 1.41 eV higher; As1–V4 (4.30 Å) from a pushed guess, 1.56 eV higher; As3–V3 (4.25 Å), 1.64 eV higher; As1–V4 (4.30 Å) from its first guess, 1.84 eV higher; As1–V5 (4.63 Å), 1.99 eV higher; As3–V1 (5.01 Å) from its first guess, 2.22 eV higher; As3–V1 (5.01 Å) from a pushed guess, 2.27 eV higher; and 2 more. Part of that comparison is only on the relaxation's coarser k-points. As3–V3 (2.54 Å), As3–V3 (2.59 Å), As3–V1 (2.56 Å), As1–V4 (2.52 Å) and As1–V5 (2.50 Å) don't count, since on relaxing one of the two atoms goes back to its own site. But the exchange of As3–V3 (2.54 Å) then leaves another defect, with an atom of V 2.1 Å from the nearest V site. That takes only about 2.8 eV, on the relaxation's k-points and with no further check, so the crystal may disorder more easily than its swap suggests. Further pairs were relaxed only with that potential, which puts As3–V2 (4.90 Å), As1–V3 (2.49 Å), As1–V1 (2.52 Å) and 3 more higher, though it can misrank them."]}, "run_times": {"this_property": ["The learned potential PET-OMat, relaxations of a supercell with an antisite pair, 2 runs (84 atoms): 43 s (17 defect positions) and 83 s (7 defect positions) on 16 vCPUs.", "r²SCAN relaxation in a fixed cell, 23 runs (84 atoms, 12 k-points, spin-polarised): from 3.4 min (6 steps) to 21 min (17 steps) on 16 vCPUs (AMD EPYC), summing to 3.2 h.", "r²SCAN single point, 31 runs (spin-polarised): from 13 s (28 atoms, 36 k-points) to 4.7 min (84 atoms, 12 k-points) on 16 vCPUs, summing to 85 min.", "r²SCAN single point, 2 runs (84 atoms, 120 k-points, spin-polarised): 14 to 16 min each on 32 vCPUs (Intel Xeon).", "Together these used 91 vCPU-hours.", "Its runs, timed or not, include those on the perfect crystal."]}}